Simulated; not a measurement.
{"formula": "KHS2O7", "space_group": "P2_1/c", "property": "relaxed structure and formation energy", "method": {"name": "r²SCAN", "program": "dft", "known_error": "On oxides and halides in our tests, it missed measured formation enthalpies by 0.07 eV per atom and volumes by 1% on average. Its competing phases and elements may have used any of our builds. Put on one zero, their energies agreed within 0.13 meV per atom in nine of ten, but about one magnetic run in fifty ended in another state."}, "notes": ["A learned potential took the relaxation's first steps, and DFT finished it. No distortion of lower symmetry was looked for, except any that an order of spins or orbitals brings, so the crystal may be unstable against one.", "The hull is built from a list of measured and predicted phases of these elements, in the same method. Most of those were relaxed by a learned potential and then loosely by DFT, which in a few left the potential's cell as it was.", "A label such as S1 counts that element's sites, in the structure's order.", "The formation energy is relative to bcc K, H₂ molecules, orthorhombic S₈ and O₂ molecules.", "Our list of phases has no other structure of this formula, so none was compared.", "The gap in r²SCAN is typically 20 to 30% too narrow, by our tests."], "structure": {"cell": {"a": 7.229, "b": 10.523, "c": 8.332, "beta": 107.99}, "sites": [["K", "4e", 0.158, 0.2041, 0.0375], ["H", "4e", 0.3971, 0.554, 0.2144], ["S", "4e", 0.1716, 0.5571, 0.8868], ["S", "4e", 0.4076, 0.5986, 0.6696], ["O", "4e", 0.0083, 0.6286, 0.7845], ["O", "4e", 0.1789, 0.0753, 0.3466], ["O", "4e", 0.2286, 0.5989, 0.5349], ["O", "4e", 0.2211, 0.5871, 0.0652], ["O", "4e", 0.3685, 0.6226, 0.8453], ["O", "4e", 0.4415, 0.1868, 0.8276], ["O", "4e", 0.4831, 0.0394, 0.1834]], "relaxed_in": "r²SCAN", "before_relaxation": {"source": "a calculated one from the Materials Project", "space_group": "P2_1/c", "cell": {"a": 7.388, "b": 10.885, "c": 8.504, "beta": 109.16}, "sites": [["K", "4e", 0.1567, 0.2045, 0.0362], ["H", "4e", 0.4004, 0.5495, 0.2129], ["S", "4e", 0.1736, 0.5566, 0.8858], ["S", "4e", 0.4051, 0.5989, 0.6701], ["O", "4e", 0.0111, 0.6283, 0.7873], ["O", "4e", 0.1757, 0.0718, 0.3421], ["O", "4e", 0.2274, 0.6, 0.535], ["O", "4e", 0.2308, 0.5841, 0.0636], ["O", "4e", 0.3687, 0.6218, 0.8443], ["O", "4e", 0.444, 0.1843, 0.8239], ["O", "4e", 0.4796, 0.0359, 0.1834]]}}, "values": {"formation_energy_eV_per_atom": -1.514, "energy_above_hull_meV_per_atom": 0, "cohesive_energy_eV_per_atom": 4.15, "band_gap_eV": 6.33, "gap_is_direct": false, "least_direct_gap_eV": 6.35, "density_g_per_cm3": 2.38, "volume_Å3_per_atom": 13.7, "magnetic_order": "none", "dimensions_of_bonding": 3, "is_polar": false, "nearest_neighbours_Å": {"H–O": 1.02, "S–O": 1.43, "K–O": 2.7}, "neighbours": {"K": "9 O at 2.70 to 3.23 Å [1 more O at 3.41 Å]", "H": "1 O at 1.02 Å, facing 1 O at 1.52 Å (O–H···O 175°)", "S1": "4 O (2 at 1.44, 1 at 1.45 and 1 at 1.71 Å)", "S2": "4 O (2 at 1.43, 1 at 1.54 and 1 at 1.59 Å)", "O1, O2 and O6": "1 S at 1.43 to 1.44 Å and 2 K at 2.70 to 3.08 Å", "O3": "1 S at 1.43 Å and 2 K at 2.89 and 3.23 Å", "O4": "1 S at 1.45 Å", "O5": "2 S at 1.59 and 1.71 Å (121° apart)", "O7": "1 H at 1.02 Å, 1 S at 1.54 Å and 1 K at 2.87 Å"}, "lowest_mixture_of_other_formulas": [{"formula": "K2S5O16", "space_group": "Pbcn", "share_of_atoms": 0.465, "formation_energy_eV_per_atom": -1.473, "structure_is_from": "the Materials Project"}, {"formula": "K(H2SO4)(HSO4)", "space_group": "P2_1/c", "share_of_atoms": 0.424, "formation_energy_eV_per_atom": -1.442, "structure_is_from": "the Materials Project"}, {"formula": "K2S2O7", "space_group": "C2/c", "share_of_atoms": 0.111, "formation_energy_eV_per_atom": -1.808, "structure_is_from": "the Materials Project"}], "energy_above_that_mixture_meV_per_atom": -18}, "notes_on_the_results": {"notes": ["Through its 4 O, each S shares a corner with 1 S (S–O–S 121°). That count leaves out K.", "The relaxed crystal is itself among the listed phases, one from the Materials Project, and the Materials Project or the COD lists a sample in its space group.", "No moments survive from a start with parallel spins.", "The band gap is indirect, from a point near k = (0.18, 0, 0.27) to Γ. The least direct gap lies at Γ. Here k is in the reciprocal axes of the conventional cell."]}, "run_times": {"relaxation_and_ground_state": ["The learned potential PET-MAD, first guess at the structure, which DFT may not use (44 atoms): 30 s on 4 vCPUs (AMD EPYC).", "r²SCAN single point, 2 runs (44 atoms): 13 s (20 k-points, spin-polarised) and 18 s (60 k-points) on 16 vCPUs (AMD EPYC).", "r²SCAN relaxation (44 atoms, 20 k-points, 9 steps): 29 s on 16 vCPUs (AMD EPYC).", "r²SCAN single point with band energies, 2 runs (44 atoms, 20 k-points): 17 s (bands at 15 k-points) and 32 s (bands at 68 k-points) on 16 vCPUs (AMD EPYC).", "Together these used 31 vCPU-minutes."]}}